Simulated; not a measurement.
{"formula": "MnAl4", "space_group": "Cm", "property": "surface energy and work function", "of": {"face": "(0 0 1)", "terminations": ["2 Al, with Al at 0.41 Å beneath it as cut", "2 Al, with 2 Al at 0.66 Å and Mn at 1.52 Å beneath it as cut"]}, "method": {"name": "r²SCAN on a slab", "program": "dft", "known_error": "In our r²SCAN tests on four faces of Fe and Ni, work functions were 0.25 to 1.0 eV too low, and Fe's mean surface energy matched measurement; other magnets' are untested."}, "notes": ["The slab was started in the crystal's magnetic order, and no other was tried at the face.", "The surface stress is rough: in our test on one face of a metal, it went from 0.8 to 1.9 N/m with the mesh and the thickness.", "The moments are sizes, for each element's outermost atoms, however deep those lie. Each is within a sphere whose radius is about 0.4 of its atom's shortest bond, so a change in that bond at the face changes the value by that alone.", "The cut breaks 49.6 Al–Al (2.67 to 3.24 Å) and 11.3 Mn–Al (2.43 to 2.71 Å) bonds per nm², for the two new faces together.", "The slab's two sides differ, so its energy and stress are their means, and any pair of numbers is in the order of the terminations.", "The slab is bare and stoichiometric. A learned potential (PET-OMat) chose its cut and starting positions, from which r²SCAN relaxed it, with its middle held. A reconstruction may have been missed, and no other thickness was tried.", "The remaining notes are on the crystal's structure and ground state.", "r²SCAN can give a metal moments that are too large, or that the real one lacks, and can choose the wrong order."], "caution": "The crystal's structure or ground state is in some doubt; see the notes after the results.", "structure": {"cell": {"a": 5.106, "b": 17.383, "c": 5.033, "beta": 99.64}, "sites": [["Mn", "2a", 0, 0, 0], ["Mn", "4b", 0.1422, 0.3621, 0.6545], ["Al", "2a", 0.4908, 0, 0.8433], ["Al", "2a", 0.8354, 0, 0.4806], ["Al", "4b", 0.1512, 0.118, 0.7731], ["Al", "4b", 0.2689, 0.2295, 0.3972], ["Al", "4b", 0.3063, 0.3743, 0.1727], ["Al", "4b", 0.3267, 0.0754, 0.3053], ["Al", "4b", 0.4525, 0.2466, 0.9119]], "relaxed_in": "r²SCAN", "starting_structure": "a guess, made by putting other elements into another crystal's structure, and relaxing or resizing it with learned potentials", "slab": {"atoms": 90, "thickness_A": 14.9, "surface_cell": {"a": 9.05, "b": 10.21, "gamma": 106.2}}}, "values": {"mean_surface_energy_J_per_m2": 1.46, "work_function_eV": [4.24, 4.18], "mean_tensile_surface_stress_averaged_over_directions_N_per_m": 1.2, "outer_atoms_move_out_from_slab_middle_A": [{"Al": 0.02}, {"Al": -0.12}], "moment_within_spheres_of_topmost_atoms_μB": [{"Mn": 3.04}, {"Mn": 2.78}], "their_moment_within_spheres_in_the_crystal_μB": [{"Mn": 2.23}, {"Mn": 2.13}]}, "ground_state": {"method": "r²SCAN", "program": "dft", "energy_above_hull_meV_per_atom": 28, "magnetic_order": "antiferromagnetic"}, "notes_on_the_results": {"notes": ["Another cut of this face gives 1.3 J/m², as the mean of its two sides.", "The remaining notes are on the crystal's structure and ground state.", "In its magnetic order, a distortion shifts atoms by up to 0.01 Å, which is averaged out in the structure that is given."]}, "run_times": {"this_property": ["The learned potential PET-OMat, first guess at the structure, which DFT may not use (30 atoms): 8 s on 4 vCPUs (Intel Xeon).", "The learned potential PET-OMat, screening and relaxations of candidate slabs, 5 runs: from 74 s (at most 96 atoms, 1 face) to 3.5 min (at most 96 atoms, 10 faces) on 16 vCPUs (AMD EPYC), summing to 12 min.", "r²SCAN relaxation in a fixed cell, 5 runs (spin-polarised, cell with vacuum): from 4.0 min (60 atoms, 30 k-points, 7 steps) to 4.9 min (90 atoms, 16 k-points, 6 steps) on 16 vCPUs (AMD EPYC), summing to 22 min.", "r²SCAN single point, 8 runs (spin-polarised): from 1.8 min (30 atoms, 504 k-points) to 4.6 min (90 atoms, 36 k-points, cell with vacuum) on 16 vCPUs (AMD EPYC), summing to 26 min.", "Together these used 16 vCPU-hours.", "These runs were for 5 cuts of its faces together."]}}